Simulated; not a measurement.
{"formula": "La2Ru2Ge2B", "space_group": "C2/m", "property": "relaxed structure and formation energy", "method": {"name": "r²SCAN", "program": "dft", "known_error": "On alloys and other crystals with few anions or none in our tests, it missed measured formation enthalpies by 0.05 eV per atom and volumes by 1.5% on average. Its competing phases and elements may have used any of our builds. Put on one zero, their energies agreed within 0.13 meV per atom in nine of ten, but about one magnetic run in fifty ended in another state."}, "notes": ["A learned potential took the relaxation's first steps, and DFT finished it. No distortion of lower symmetry was looked for, except any that an order of spins or orbitals brings, so the crystal may be unstable against one.", "The hull is built from a list of measured and predicted phases of these elements, in the same method. Most of those were relaxed by a learned potential and then loosely by DFT, which in a few left the potential's cell as it was.", "In our tests the cohesive energies of 22 transition metals missed by 0.4 eV per atom on average, and a compound carries its elements' errors in proportion.", "The states at the Fermi level are averaged over about 0.1 eV.", "Our list of phases has no other structure of this formula, so none was compared."], "structure": {"cell": {"a": 11.506, "b": 4.337, "c": 7.377, "beta": 130.08}, "sites": [["La", "4i", 0.4409, 0, 0.1814], ["Ru", "4i", 0.2025, 0, 0.3121], ["Ge", "4i", 0.1754, 0, 0.6178], ["B", "2a", 0, 0, 0]], "relaxed_in": "r²SCAN", "before_relaxation": {"source": "a calculated one from the Alexandria database", "space_group": "C2/m", "cell": {"a": 11.419, "b": 4.366, "c": 7.379, "beta": 129.9}, "sites": [["La", "4i", 0.4399, 0, 0.1781], ["Ru", "4i", 0.2046, 0, 0.3137], ["Ge", "4i", 0.1699, 0, 0.6147], ["B", "2a", 0, 0, 0]]}}, "values": {"formation_energy_eV_per_atom": -0.773, "energy_above_hull_meV_per_atom": 0, "cohesive_energy_eV_per_atom": 5.69, "band_gap_eV": 0.0, "states_at_fermi_level_per_eV_per_atom": 0.44, "unenhanced_sommerfeld_coefficient_mJ_per_K2_per_mol_of_atoms": 1.04, "density_g_per_cm3": 7.5, "volume_Å3_per_atom": 20.12, "magnetic_order": "none", "dimensions_of_bonding": 3, "is_polar": false, "nearest_neighbours_Å": {"Ru–B": 1.96, "Ru–Ge": 2.45, "La–B": 2.85}, "neighbours": {"La": "2 B at 2.85 Å (99° apart), 6 Ge at 3.20 to 3.64 Å, 6 Ru at 3.31 to 3.60 Å and 4 La (1 at 3.70, 1 at 3.96 and 2 at 4.00 Å)", "Ru": "1 B at 1.96 Å, 3 Ge (2 at 2.45 and 1 at 2.47 Å), 2 Ru at 3.11 Å and 6 La at 3.31 to 3.60 Å", "Ge": "3 Ru (2 at 2.45 and 1 at 2.47 Å), 5 La (1 at 3.20, 2 at 3.34 and 2 at 3.35 Å) and 1 Ge at 3.21 Å [1 more La at 3.64 Å]", "B": "2 Ru at 1.96 Å (180° apart) and 4 La at 2.85 Å [BRu₂La₄ octahedron, angles 81 to 99°]"}, "lowest_mixture_of_other_formulas": [{"formula": "LaRu2Ge2", "space_group": "I4/mmm", "share_of_atoms": 0.399, "formation_energy_eV_per_atom": -0.738, "structure_is_from": "the Materials Project"}, {"formula": "La4Ge3", "space_group": "I-43d", "share_of_atoms": 0.294, "formation_energy_eV_per_atom": -0.974, "structure_is_by_analogy": true}, {"formula": "La2Ru7B8", "space_group": "P4_2/m", "share_of_atoms": 0.286, "formation_energy_eV_per_atom": -0.567, "structure_is_by_analogy": true}, {"formula": "LaRu2B2", "space_group": "Fddd", "share_of_atoms": 0.021, "formation_energy_eV_per_atom": -0.593, "structure_is_by_analogy": true}], "energy_above_that_mixture_meV_per_atom": -18}, "notes_on_the_results": {"notes": ["The formation energy is relative to double hcp La, hcp Ru, diamond Ge and α-rhombohedral B.", "The relaxed crystal is itself among the listed phases, one from Alexandria.", "No lower state came from starting with parallel or opposed spins."]}, "run_times": {"relaxation_and_ground_state": ["The learned potential PET-MAD, first guess at the structure, which DFT may not use (7 atoms): 12 s on 4 vCPUs (AMD EPYC).", "r²SCAN single point, 8 runs (7 atoms): from 9 s (240 k-points, light settings) to 33 s (240 k-points, spin-polarised, light settings) on 4 vCPUs (AMD EPYC), summing to 2.3 min.", "r²SCAN single point, 5 runs: from 8 s to 12 s (both of those: 14 atoms, 120 k-points, spin-polarised, light settings) on 16 vCPUs (AMD EPYC), summing to 51 s.", "r²SCAN relaxation (7 atoms, 288 k-points, 6 steps): 11 s on 16 vCPUs (AMD EPYC).", "r²SCAN single point with band energies (7 atoms, 360 k-points, bands at 429 k-points): 25 s on 16 vCPUs (Intel Xeon).", "Together these used 33 vCPU-minutes."]}}